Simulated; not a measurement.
{"series": "Capture at the (-1/-2) level of Ca on a cation's site, in several hosts", "what_changes": "the host", "about": "These values are gathered from the members' own records, and the series may have further members that aren't given here. A pair of members is compared in the methods that have both. The methods disagree on it if two put it in opposite orders, each by more than any stated margin, and it's otherwise too close to tell if one is within that margin. Signs are counted likewise. A percentage is null where the mean size is within the margin. Agreement between methods doesn't show that they're right.", "quantities": [{"quantity": "the level above the valence band, in eV", "methods_and_checks": ["DFT, in supercells of 120 to 224 sites, with the screened hybrid HSE06, r²SCAN with 1/ε∞ of exact exchange (DD-r²SCAN), the middle-range hybrid HISS and plain r²SCAN. Each has its own band edges and its own curves, along the line between the two charges' minima. A small v is a vacancy. HSE06's levels passed their lab check, missing 55 measured ones, mostly in Si, Ge and GaN, by 0.13 eV on average (10% of the gap), while HISS's and r²SCAN's failed it. HSE06's differences within a host missed by 0.14 eV, nearly their own mean size, its only three in oxides were about 0.4 eV too shallow, and no gate oxide or silicon nitride was checked."], "members": [{"member": "Ca_Sn in rutile SnO₂", "note": "Its own record has further notes.", "HSE06": 1.16, "DD-r²SCAN": 1.82, "HISS": 1.82}, {"member": "Ca_Zr in monoclinic ZrO₂", "note": "-1 is never the stable charge. Its own record has further notes.", "HSE06": 0.88, "DD-r²SCAN": 1.31, "HISS": 1.45, "r²SCAN": 0.24}, {"member": "Ca_Hf in monoclinic HfO₂", "note": "-1 is never the stable charge.", "HSE06": 0.91, "DD-r²SCAN": 1.41, "HISS": 1.48, "r²SCAN": 0.28}]}, {"quantity": "the mean of the two charges' relaxation energies, in eV", "methods_and_checks": ["DFT, in supercells of 120 to 224 sites, with the screened hybrid HSE06, r²SCAN with 1/ε∞ of exact exchange (DD-r²SCAN), the middle-range hybrid HISS and plain r²SCAN. Each has its own band edges and its own curves, along the line between the two charges' minima. A small v is a vacancy. These missed their lab check: 20 in HSE06, mostly in GaN, were too large by 0.17 eV on average (53% of their mean), as an offset and not a factor, though changes within a host were good to 28%."], "members": [{"member": "Ca_Sn in rutile SnO₂", "note": "Its own record has further notes.", "HSE06": 1.04, "DD-r²SCAN": 1.25, "HISS": 1.38, "r²SCAN": 0.34}, {"member": "Ca_Zr in monoclinic ZrO₂", "note": "-1 is never the stable charge. Its own record has further notes. HSE06's, DD-r²SCAN's, HISS's and r²SCAN's rest on an extended curve.", "HSE06": 1.26, "DD-r²SCAN": 1.31, "HISS": 1.48}, {"member": "Ca_Hf in monoclinic HfO₂", "note": "-1 is never the stable charge. HSE06's, DD-r²SCAN's, HISS's and r²SCAN's rest on an extended curve.", "HSE06": 1.14, "DD-r²SCAN": 1.31, "HISS": 1.45, "r²SCAN": 0.36}]}, {"quantity": "the classical barrier to capturing an electron, in eV, where the level is in the gap and the curves give one under 2.5", "methods_and_checks": ["DFT, in supercells of 120 to 224 sites, with the screened hybrid HSE06, r²SCAN with 1/ε∞ of exact exchange (DD-r²SCAN), the middle-range hybrid HISS and plain r²SCAN. Each has its own band edges and its own curves, along the line between the two charges' minima. A small v is a vacancy. These missed their lab check: half of 16 in HSE06 were 0.12 to 2.3 eV where the measured activation energy is under 0.09, so a high one doesn't show that the real capture is slow."], "members": [{"member": "Ca_Sn in rutile SnO₂", "note": "Its own record has further notes.", "HSE06": 0.03}, {"member": "Ca_Zr in monoclinic ZrO₂", "note": "-1 is never the stable charge. Its own record has further notes."}, {"member": "Ca_Hf in monoclinic HfO₂", "note": "-1 is never the stable charge."}]}, {"quantity": "the classical barrier to capturing a hole, in eV, where the level is in the gap and the curves give one under 2.5", "methods_and_checks": ["DFT, in supercells of 120 to 224 sites, with the screened hybrid HSE06, r²SCAN with 1/ε∞ of exact exchange (DD-r²SCAN), the middle-range hybrid HISS and plain r²SCAN. Each has its own band edges and its own curves, along the line between the two charges' minima. A small v is a vacancy. These missed their lab check: half of 16 in HSE06 were 0.12 to 2.3 eV where the measured activation energy is under 0.09, so a high one doesn't show that the real capture is slow."], "members": [{"member": "Ca_Sn in rutile SnO₂", "note": "Its own record has further notes. HSE06's, DD-r²SCAN's, HISS's and r²SCAN's rest on an extended curve.", "HSE06": 0.0, "DD-r²SCAN": 0.08, "HISS": 0.05, "r²SCAN": 0.02}, {"member": "Ca_Zr in monoclinic ZrO₂", "note": "-1 is never the stable charge. Its own record has further notes. HSE06's, DD-r²SCAN's, HISS's and r²SCAN's rest on an extended curve.", "HSE06": 0.02, "DD-r²SCAN": 0.0, "HISS": 0.0, "r²SCAN": 0.07}, {"member": "Ca_Hf in monoclinic HfO₂", "note": "-1 is never the stable charge. HSE06's, DD-r²SCAN's, HISS's and r²SCAN's rest on an extended curve.", "HSE06": 0.0, "DD-r²SCAN": 0.01, "HISS": 0.0, "r²SCAN": 0.0}], "agreement": {"margin": 0.03, "all methods": {"on_each_member's_sign": {"agree": 0, "disagree": 0, "too_close_to_tell": 3}, "on_each_pair's_order": {"agree": 0, "disagree": 1}}, "DD-r²SCAN against HSE06": {"on_each_member's_sign": {"agree": 0, "disagree": 0, "too_close_to_tell": 3}, "on_each_pair's_order": {"agree": 0, "disagree": 0, "too_close_to_tell": 3}, "mean_difference": 0.0233, "mean_absolute_difference_as_percent_of_the_mean_size": null, "mean_absolute_difference_in_changes_between_members_as_percent_of_their_mean_size": null}, "HISS against HSE06": {"on_each_member's_sign": {"agree": 0, "disagree": 0, "too_close_to_tell": 3}, "on_each_pair's_order": {"agree": 0, "disagree": 0, "too_close_to_tell": 3}, "mean_difference": 0.01, "mean_absolute_difference_as_percent_of_the_mean_size": null, "mean_absolute_difference_in_changes_between_members_as_percent_of_their_mean_size": null}, "r²SCAN against HSE06": {"on_each_member's_sign": {"agree": 0, "disagree": 0, "too_close_to_tell": 3}, "on_each_pair's_order": {"agree": 0, "disagree": 0, "too_close_to_tell": 3}, "mean_difference": 0.0233, "mean_absolute_difference_as_percent_of_the_mean_size": null, "mean_absolute_difference_in_changes_between_members_as_percent_of_their_mean_size": null}}}]}